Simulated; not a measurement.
{"formula": "RbY(SeO4)2", "space_group": "P-3", "property": "band gap", "method": {"name": "HSE06, without phonons or spin–orbit coupling, but for the values that name the coupling", "program": "dft"}, "caution": "The crystal's structure or ground state is in some doubt; see the notes after the results.", "values": {"band_gap_eV": 6.21, "gap_type": "direct", "valence_top_at": "Γ", "conduction_bottom_at": "Γ", "least_direct_gap_eV": 6.21, "band_gap_with_spin_orbit_eV": 6.2}, "structure": {"cell": {"a": 5.402, "c": 8.456}, "sites": [["Rb", "1a", 0, 0, 0], ["Y", "1b", 0, 0, 0.5], ["Se", "2d", "1/3", "2/3", 0.2669], ["O", "2d", "1/3", "2/3", 0.0761], ["O", "6g", 0.078, 0.3575, 0.3358]], "relaxed_in": "r²SCAN", "starting_structure": "a calculated one from the Alexandria database"}, "ground_state": {"method": "r²SCAN", "program": "dft", "energy_above_hull_meV_per_atom": 14, "band_gap_eV": 4.93, "magnetic_order": "none"}, "notes_on_the_results": {"notes": ["The gap with spin–orbit coupling is HSE06's, less the 0.01 eV that the coupling takes from the gap in r²SCAN on this structure.", "The remaining notes are on the crystal's structure and ground state.", "The crystal lies 14 meV per atom above another structure of this formula, one built by analogy with a form of RbLuS₂O₈, in space group P2/c."], "on_the_method": {"known_error": "In our tests on 19 crystals other than halides to which it gave over 6 eV, HSE06 missed the measured gap, mostly an edge of absorption, by 0.65 eV on average, and was usually too narrow."}}, "run_times": {"this_property": ["HSE06 single point with band energies (12 atoms, 24 k-points, bands at 1 k-point): 8 s on 16 vCPUs (Intel Xeon).", "r²SCAN+SOC single point with band energies (12 atoms, 48 k-points, with a search for the band edges over many further k-points): 13 s on 16 vCPUs (Intel Xeon).", "Together these used 5.6 vCPU-minutes.", "Of these, the runs added for a study of the band edges with spin–orbit coupling (methods run: r²SCAN+SOC) used 3.5 vCPU-minutes.", "A calculation may also rest on runs that weren't added for it."]}}